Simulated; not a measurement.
{"formula": "FeRu2Ir3", "space_group": "P2_1/m", "property": "Mössbauer parameters", "of": {"nucleus": "193Ir"}, "method": {"name": "r²SCAN", "program": "dft", "known_error": "These runs use the DFT code's usual PAW data, as the ground state did."}, "notes": ["The hyperfine field rests on the calculated magnetic order, leaves out its orbital and dipolar parts, which can be as large, and isn't given as a value. It has hardly been tested at this nucleus, and may be several times off.", "Spin–orbit coupling is left out, which can move the gradients at and beside Ir. In our tests it moved some heavy elements' by next to nothing, and Bi's in Bi₂Se₃ by over half.", "The gradients are those of the magnetic state, whose order, uneven filling of the orbitals or slight distortion can give a site a gradient or an asymmetry that the structure's symmetry forbids.", "The remaining notes are on the crystal's structure and ground state.", "r²SCAN puts the magnetic metals Cr, Fe and Co too low in energy beside many of their compounds, so one that has been made can seem unstable, most of all where that element is among its competing phases.", "r²SCAN can give a metal moments that are too large, or that the real one lacks, and can choose the wrong order."], "caution": "Some of these results are doubtful; see the notes after them.", "structure": {"cell": {"a": 5.372, "b": 3.787, "c": 8.059, "beta": 90.38}, "sites": [["Fe", "2e", 0.1287, 0.25, 0.2506], ["Ru", "2e", 0.1222, 0.25, 0.5813], ["Ru", "2e", 0.6237, 0.25, 0.92], ["Ir", "2e", 0.1233, 0.25, 0.9152], ["Ir", "2e", 0.6255, 0.25, 0.2481], ["Ir", "2e", 0.6308, 0.25, 0.5838]], "relaxed_in": "r²SCAN", "starting_structure": "a calculated one from the Alexandria database"}, "values": {"sites": {"Ir1": {"isomer_shift_mm_per_s": 0.73, "quadrupole_splitting_mm_per_s": 0.86, "Vzz_1e21_V_per_m2": 5.34, "asymmetry": 0.51, "Vzz_axis": "at 47° to its shortest bond (to Fe)", "contact_hyperfine_field_T": null}, "Ir2": {"isomer_shift_mm_per_s": 0.66, "quadrupole_splitting_mm_per_s": 0.38, "Vzz_1e21_V_per_m2": 2.28, "asymmetry": 0.65, "Vzz_axis": "at 33° to its shortest bond (to Ru)", "contact_hyperfine_field_T": null}, "Ir3": {"isomer_shift_mm_per_s": 0.69, "quadrupole_splitting_mm_per_s": -0.74, "Vzz_1e21_V_per_m2": -4.67, "asymmetry": 0.43, "Vzz_axis": "at 44° to its shortest bond (to Ru)", "contact_hyperfine_field_T": null}}, "mean_isomer_shift_mm_per_s": 0.69}, "ground_state": {"method": "r²SCAN", "program": "dft", "energy_above_hull_meV_per_atom": 77, "magnetic_order": "antiferromagnetic"}, "notes_on_the_results": {"notes": ["The parameters are for atoms at rest. Velocities are for the γ ray of 73 keV. The splitting has the sign of eQVzz, for the ground level's tabulated quadrupole moment Q of +751 mb (Stone, IAEA, INDC(NDS)-0833, 2021). A site's number counts its element's sites in the structure's order.", "At Ir1 the calculation gives a contact hyperfine field of size 7.1 T.", "At Ir2, a coarser mesh of k-points changes the quadrupole splitting by 0.02 mm/s.", "At Ir2 the calculation gives a contact hyperfine field of size 4.9 T.", "At Ir3 the calculation gives a contact hyperfine field of size 27.4 T.", "By Löwdin's projections in the DFT code, Ir1's d orbitals hold 7.89 electrons, and dxy + dx²−y² − (dxz + dyz)/2 − dz² is −0.03, with z along the axis of Vzz; Ir2's d orbitals hold 7.89 electrons, and dxy + dx²−y² − (dxz + dyz)/2 − dz² is 0.00, with z along the axis of Vzz; Ir3's d orbitals hold 7.86 electrons, and dxy + dx²−y² − (dxz + dyz)/2 − dz² is +0.01, with z along the axis of Vzz. These counts move charge from anions to cations, so they compare only between sites with like neighbours, and to about 0.03 electron. A positive imbalance makes Vzz more positive, but uneven p orbitals, which aren't counted, often outweigh it.", "The isomer shift is against Ir metal, from the density at the nucleus by a straight line that is fitted to the measured shifts of 7 sites. So few sites make the known error itself unsure, and five of them are complex ions, which we calculated in salts of our own choice."]}, "run_times": {"this_property": ["r²SCAN single point with electric field gradients (24 atoms, 560 k-points, spin-polarised): 5.9 min on 16 vCPUs (Intel Xeon).", "r²SCAN single point with electric field gradients on a coarser k-mesh as a check (24 atoms, 264 k-points, spin-polarised): 2.6 min on 16 vCPUs (Intel Xeon).", "r²SCAN single point (24 atoms, 264 k-points, spin-polarised): 3.0 min on 16 vCPUs (Intel Xeon).", "Together these used 3.1 vCPU-hours."]}}